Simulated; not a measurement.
{"formula": "Pt6AuZn", "space_group": "P4/mmm", "property": "relaxed structure and formation energy", "method": {"name": "r²SCAN", "program": "our DFT code", "known_error": "On alloys and other crystals with few anions or none in our tests, it missed measured formation enthalpies by 0.05 eV per atom and volumes by 1.5% on average. Its competing phases and elements may have used any of our builds. Put on one zero, their energies agreed within 0.13 meV per atom in nine of ten, but about one magnetic run in fifty ended in another state."}, "notes": ["A learned potential took the relaxation's first steps, and DFT finished it. No distortion of lower symmetry was looked for, except any that an order of spins or orbitals brings, so the crystal may be unstable against one.", "The values with spin–orbit coupling rest on a further run, with no atom moved. All the others leave it out. In our tests on six compounds, our DFT code and VASP differed by 0.01 eV per atom on average in the coupling's effect on the formation energy.", "The hull is built from a list of measured and predicted phases of these elements, in the same method. Most of those were relaxed by a learned potential and then loosely by DFT, which in a few left the potential's cell as it was.", "In our tests the cohesive energies of 22 transition metals missed by 0.4 eV per atom on average, and a compound carries its elements' errors in proportion.", "The states at the Fermi level are averaged over about 0.1 eV.", "A label such as Pt1 counts that element's sites, in the structure's order.", "The formation energy is relative to fcc Pt, fcc Au and hcp Zn.", "Our list of phases has no other structure of this formula, so none was compared."], "structure": {"cell": {"a": 3.931, "c": 7.911}, "sites": [["Pt", "1a", 0, 0, 0], ["Pt", "1b", 0, 0, 0.5], ["Pt", "4i", 0, 0.5, 0.2594], ["Au", "1c", 0.5, 0.5, 0], ["Zn", "1d", 0.5, 0.5, 0.5]], "relaxed_in": "r²SCAN", "before_relaxation": {"source": "a calculated one from the Alexandria database", "space_group": "P4/mmm", "cell": {"a": 3.955, "c": 8.034}, "sites": [["Pt", "1a", 0, 0, 0], ["Pt", "1b", 0, 0, 0.5], ["Pt", "4i", 0, 0.5, 0.2593], ["Au", "1c", 0.5, 0.5, 0], ["Zn", "1d", 0.5, 0.5, 0.5]]}}, "values": {"formation_energy_eV_per_atom": -0.161, "energy_above_hull_meV_per_atom": 44, "cohesive_energy_eV_per_atom": 5.03, "band_gap_eV": 0.0, "states_at_fermi_level_per_eV_per_atom": 0.83, "unenhanced_sommerfeld_coefficient_mJ_per_K2_per_mol_of_atoms": 1.96, "density_g_per_cm3": 19.46, "volume_Å3_per_atom": 15.28, "magnetic_order": "none", "formation_energy_with_spin_orbit_eV_per_atom": -0.148, "band_gap_with_spin_orbit_eV": 0.0, "states_at_fermi_level_with_spin_orbit_per_eV_per_atom": 0.82, "dimensions_of_bonding": 3, "is_polar": false, "nearest_neighbours_Å": {"Pt–Pt": 2.74, "Pt–Zn": 2.74, "Pt–Au": 2.78}, "neighbours": {"Pt1": "4 Au at 2.78 Å and 8 Pt at 2.84 Å [cuboctahedron]", "Pt2": "8 Pt at 2.74 Å and 4 Zn at 2.78 Å [cuboctahedron]", "Pt3": "8 Pt (2 at 2.74, 4 at 2.78 and 2 at 2.84 Å), 2 Zn at 2.74 Å and 2 Au at 2.84 Å [cuboctahedron]", "Au": "12 Pt (4 at 2.78 and 8 at 2.84 Å) [cuboctahedron]", "Zn": "12 Pt (8 at 2.74 and 4 at 2.78 Å) [cuboctahedron]"}, "shortest_distances_of_other_pairs_Å": {"Au–Au": 3.93, "Zn–Zn": 3.93, "Au–Zn": 3.96}, "lowest_mixture_of_other_formulas": [{"formula": "Pt7Zn", "space_group": "Fm-3m", "share_of_atoms": 0.5, "formation_energy_eV_per_atom": -0.21, "structure_is_by_analogy": true}, {"formula": "Pt5Zn", "space_group": "Cmmm", "share_of_atoms": 0.375, "formation_energy_eV_per_atom": -0.267, "structure_is_from": "Alexandria"}, {"formula": "Au", "share_of_atoms": 0.125}], "energy_above_that_mixture_meV_per_atom": 44}, "notes_on_the_results": {"notes": ["No lower state came from starting with parallel or opposed spins."]}, "run_times": {"relaxation_and_ground_state": ["The learned potential PET-MAD, first guess at the structure, which DFT may not use (8 atoms): 15 s on 4 vCPUs (Intel Xeon).", "Our DFT code, r²SCAN single point, 11 runs (8 atoms): from 8 s (64 k-points, spin-polarised) to 18 s (294 k-points, spin-polarised, light settings) on 4 vCPUs (AMD EPYC), summing to 2.4 min.", "Our DFT code, r²SCAN relaxation (8 atoms, 294 k-points, 5 steps): 15 s on 4 vCPUs (AMD EPYC).", "Our DFT code, r²SCAN relaxation (8 atoms, 810 k-points, 4 steps): 10 s on 16 vCPUs (AMD EPYC).", "Our DFT code, r²SCAN single point with band energies (8 atoms, 384 k-points, bands at 186 k-points): 11 s on 4 vCPUs (AMD EPYC).", "Our DFT code, r²SCAN single point with density of states (8 atoms, 144 k-points, 1,152-point k-mesh for the density of states): 11 s on 4 vCPUs (AMD EPYC).", "Our DFT code, r²SCAN+SOC single point with density of states (8 atoms, 144 k-points, 1,152-point k-mesh for the density of states): 21 s on 16 vCPUs (AMD EPYC).", "Together these used 21 vCPU-minutes."]}}